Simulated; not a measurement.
{"formula": "MgZrBi2", "space_group": "P4/mmm", "property": "band gap", "method": {"name": "HSE06, without phonons or spin–orbit coupling, but for the values that name the coupling", "program": "dft", "known_error": "In our tests HSE06 closed several narrow gaps, of up to 0.3 eV, and an optical one of 0.75 eV. A zero can also be false where the real crystal has a lower symmetry."}, "values": {"band_gap_eV": 0.0, "band_gap_with_spin_orbit_eV": 0.0}, "structure": {"cell": {"a": 3.89, "c": 6.554}, "sites": [["Mg", "1a", 0, 0, 0], ["Zr", "1b", 0, 0, 0.5], ["Bi", "2h", 0.5, 0.5, 0.2589]], "relaxed_in": "r²SCAN+rVV10", "starting_structure": "a calculated one from the Alexandria database"}, "ground_state": {"method": "r²SCAN+rVV10", "program": "dft", "energy_above_hull_meV_per_atom": 132, "band_gap_eV": 0.0, "band_gap_with_spin_orbit_eV": 0.0, "magnetic_order": "none"}, "notes_on_the_results": {"notes": ["When HSE06 is made self-consistent with spin–orbit coupling, there is still no gap."]}, "run_times": {"this_property": ["HSE06 single point with band energies (4 atoms, 144 k-points, bands at 5 k-points): 14 s on 16 vCPUs (Intel Xeon).", "r²SCAN+SOC single point with band energies (4 atoms, 294 k-points, with a search for the band edges over many further k-points): 8 s on 16 vCPUs (Intel Xeon).", "HSE06+SOC single point with band energies (4 atoms, 144 k-points, bands at 1 k-point): 42 s on 16 vCPUs (Intel Xeon).", "r²SCAN single point, 2 runs (4 atoms): 4 s (96 k-points) and 22 s (2,016 k-points) on 4 vCPUs (Intel Xeon).", "r²SCAN single point with band energies (4 atoms, 432 k-points, bands at 209 k-points): 12 s on 4 vCPUs (Intel Xeon).", "Together these used 20 vCPU-minutes."]}}